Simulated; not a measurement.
{"formula": "YbCu3Mn4O12", "space_group": "Im-3", "property": "relaxed structure and formation energy", "method": {"name": "r²SCAN+U (U = 1.7 eV on Mn)", "program": "dft", "known_error": "On oxides and halides with a U in our tests, it missed measured formation enthalpies by 0.03 eV per atom and volumes by 1% on average."}, "notes": ["A learned potential took the relaxation's first steps, and DFT finished it. No distortion of lower symmetry was looked for, except any that an order of spins or orbitals brings, so the crystal may be unstable against one.", "The values with spin–orbit coupling rest on a further run, with no atom moved and the spins started along c. All the others leave it out.", "The hull is built from a list of measured and predicted phases of these elements, in the same method. Most of those were relaxed by a learned potential and then loosely by DFT, which in a few left the potential's cell as it was.", "The energies of the metals with a U, and of O₂, F₂ and Cl₂, each have a shift that is fitted to measured formation enthalpies.", "The states at the Fermi level are averaged over about 0.1 eV.", "The formation energy is relative to fcc Yb, fcc Cu, Mn's fitted energy and O₂'s fitted energy.", "Our list of phases has no other structure of this formula, so none was compared.", "r²SCAN binds trivalent Yb too weakly, by about 0.6 eV for each Yb atom beyond its usual error, and divalent YbCl₂ by 0.4, in our tests against measurement. It also puts Yb's filled 4f levels too high, which narrows the gap of a compound of divalent Yb or closes it. r²SCAN binds monovalent Cu in oxides too weakly against divalent Cu and the metal, by about 0.1 eV for each Cu atom in our test against measurement. So it makes Cu₂O unstable against CuO and Cu, though the real one is stable.", "r²SCAN+U can choose the wrong magnetic order, or give one to a crystal that really has none."], "caution": "Some of these results are doubtful; see the notes after them.", "values": {"formation_energy_eV_per_atom": -1.798, "energy_above_hull_meV_per_atom": 13, "band_gap_eV": 0.0, "states_at_fermi_level_per_eV_per_atom": 0.35, "unenhanced_sommerfeld_coefficient_mJ_per_K2_per_mol_of_atoms": 0.82, "density_g_per_cm3": 6.79, "volume_Å3_per_atom": 9.48, "magnetic_order": "ferrimagnetic", "kind_of_order_is_decided_in_this_method": false, "net_moment_μB_per_formula_unit": 9.0, "formation_energy_with_spin_orbit_eV_per_atom": -1.803, "band_gap_with_spin_orbit_eV": 0.0, "states_at_fermi_level_with_spin_orbit_per_eV_per_atom": 0.35, "dimensions_of_bonding": 3, "is_polar": false, "nearest_neighbours_Å": {"Mn–O": 1.92, "Cu–O": 1.95, "Yb–O": 2.51}, "neighbours": {"Yb": "12 O at 2.51 Å [YbO₁₂ icosahedron]", "Cu": "8 O (4 at 1.95 and 4 at 2.75 Å) [CuO₄ square, angles 83 to 97°; 4 more O at 3.18 Å]", "Mn": "6 O at 1.92 Å [MnO₆ octahedron]", "O": "2 Mn at 1.92 Å, 2 Cu at 1.95 and 2.75 Å and 1 Yb at 2.51 Å"}, "shortest_distances_of_other_pairs_Å": {"Yb–Mn": 3.13, "Cu–Mn": 3.13, "Yb–Cu": 3.62, "Cu–Cu": 3.62, "Mn–Mn": 3.62}, "lowest_mixture_of_other_formulas": [{"formula": "YbMn2O5", "space_group": "Pbam", "share_of_atoms": 0.4, "formation_energy_eV_per_atom": -2.517, "structure_is_from": "the Materials Project"}, {"formula": "CuO", "space_group": "C2/c", "share_of_atoms": 0.3, "formation_energy_eV_per_atom": -0.845, "structure_is_from": "the Materials Project"}, {"formula": "MnO2", "space_group": "P4_2/mnm", "share_of_atoms": 0.3, "formation_energy_eV_per_atom": -1.836, "structure_is_from": "the Materials Project"}], "energy_above_that_mixture_meV_per_atom": 13}, "structure": {"cell": {"a": 7.239}, "sites": [["Yb", "2a", 0, 0, 0], ["Cu", "6b", 0, 0.5, 0.5], ["Mn", "8c", 0.25, 0.25, 0.25], ["O", "24g", 0, 0.1777, 0.2984]], "relaxed_in": "r²SCAN+U (U = 1.7 eV on Mn)", "before_relaxation": {"source": "a calculated one from the Materials Project", "space_group": "Im-3", "cell": {"a": 7.373}, "sites": [["Yb", "2a", 0, 0, 0], ["Cu", "6b", 0, 0.5, 0.5], ["Mn", "8c", 0.25, 0.25, 0.25], ["O", "24g", 0, 0.1708, 0.3071]]}}, "notes_on_the_results": {"notes": ["Through its 12 O, Yb shares faces with 8 Mn, edges with 6 Cu, and corners with 12 Cu. Through its 8 O, Cu shares edges with 2 Yb, 4 Cu and 8 Mn, and corners with 4 Yb. Through its 6 O, Mn shares faces with 2 Yb, edges with 6 Cu, and corners with 6 Mn (Mn–O–Mn 142°).", "The relaxed crystal is itself among the listed phases, one from the Materials Project, and the Materials Project or the COD lists a sample in its space group.", "The magnetic order is undecided, since the lowest states are too close to rank with confidence.", "Occupations of the d shells' natural orbitals, out of 1 for each spin, with U = 1.7 eV on Mn: Mn, majority 0.99 × 3, 0.56, 0.55 and minority 0.28, 0.27, 0.13, 0.12 × 2.", "The electrons with a U may settle in several states, and this is the lowest that a search found in this cell.", "The crystal comes out as a metal with its U, which suits insulators: a U favours moments, and an order of charges or orbitals that would open a gap can be missed."]}, "run_times": {"relaxation_and_ground_state": ["r²SCAN+U single point, 20 runs (20 atoms): from 34 s (6×6×6 k-mesh, light settings) to 7.1 min (4×4×4 k-mesh, spin-polarised) on 4 vCPUs (AMD EPYC), summing to 47 min.", "r²SCAN+U single point, 35 runs (spin-polarised): from 26 s (20 atoms, 5×5×5 k-mesh, light settings) to 19 min (40 atoms, 108 k-points, light settings) on 16 vCPUs (AMD EPYC), summing to 2.1 h.", "r²SCAN+U single point, 3 runs (spin-polarised): from 4.3 min (20 atoms, 6×6×6 k-mesh, light settings) to 11 min (40 atoms, 256 k-points) on 32 vCPUs (AMD EPYC), summing to 22 min.", "r²SCAN+U search for the lowest filling of the orbitals, 2 runs (20 atoms, spin-polarised, light settings): 36 s (16 k-points) and 8.6 min (3×3×3 k-mesh) on 4 vCPUs (AMD EPYC).", "r²SCAN+U relaxation, 5 runs (spin-polarised): from 1.7 min (20 atoms, 6×6×6 k-mesh, 6 steps) to 18 min (40 atoms, 256 k-points, 6 steps) on 16 vCPUs (AMD EPYC), summing to 52 min.", "r²SCAN+U relaxation (20 atoms, 500 k-points, spin-polarised, 4 steps): 9.8 min on 32 vCPUs (AMD EPYC).", "r²SCAN+U relaxation, with its SCF unconverged, 2 runs (20 atoms, spin-polarised): 2.0 min (192 k-points) and 3.9 min (500 k-points) on 16 vCPUs (AMD EPYC).", "r²SCAN+U single point, with its SCF unconverged (40 atoms, 256 k-points, spin-polarised): 9.4 min on 16 vCPUs (AMD EPYC).", "r²SCAN+U single point with band energies, 2 runs (20 atoms, 500 k-points, spin-polarised): 1.8 min (bands at 21 k-points) and 3.1 min (bands at 228 k-points) on 16 vCPUs (AMD EPYC).", "r²SCAN+U single point with density of states (20 atoms, 108 k-points, 864-point k-mesh for the density of states, spin-polarised): 2.6 min on 16 vCPUs (AMD EPYC).", "r²SCAN+U+SOC single point with density of states (20 atoms, 108 k-points, 864-point k-mesh for the density of states): 13 min on 16 vCPUs (AMD EPYC).", "Together these used 77 vCPU-hours."]}}